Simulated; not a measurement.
{"formula": "Cr23C6", "space_group": "Fm-3m", "property": "relaxed structure and ground state", "method": {"name": "PBEsol", "program": "dft", "in_general": "The crystal is relaxed with density functional theory in a plane-wave PAW code, using PBEsol, a GGA functional, with spin. DFT starts from a learned potential's guess (PET-MAD or PET-OMat) where that lies near the starting structure, and from the starting structure too where the guess goes far. A few collinear magnetic orders are tried wherever a moment survives, and the relaxation keeps the starting symmetry unless such an order lowers it. All this is at 0 K, for perfectly ordered crystals, without zero-point energy, spin–orbit coupling, a Hubbard U or long-range dispersion forces."}, "structure": {"cell": {"a": 10.433}, "sites": [["Cr", "4a", 0, 0, 0], ["Cr", "8c", 0.25, 0.25, 0.25], ["Cr", "32f", 0.3812, 0.3812, 0.3812], ["Cr", "48h", 0, 0.1698, 0.1698], ["C", "24e", 0.2764, 0, 0]], "relaxed_in": "PBEsol", "starting_structure": "a measured one from the Crystallography Open Database", "before_relaxation": {"space_group": "Fm-3m", "cell": {"a": 10.65}, "sites": [["Cr", "4a", 0, 0, 0], ["Cr", "8c", 0.25, 0.25, 0.25], ["Cr", "32f", 0.3809, 0.3809, 0.3809], ["Cr", "48h", 0, 0.1699, 0.1699], ["C", "24e", 0.2765, 0, 0]]}}, "values": {"volume_Å3_per_atom": 9.79, "density_g_per_cm3": 7.42, "formation_energy_eV_per_atom": -0.137, "band_gap_eV": 0.0, "magnetic_order": "none"}, "measured": ["Measured at an unlisted temperature: a = 10.650 Å (Bowman et al., Acta Crystallographica B 28, 3102, 1972; COD 2107332). The relaxed volume is 6.0% smaller. In the measured cell, the relaxed fractional coordinates put every atom within 0.01 Å of its measured place."], "notes_on_the_results": {"notes": ["Relaxed Cr₂₃C₆: space group Fm-3m, 29 atoms in the primitive cell, 9.79 Å³ per atom, 7.42 g/cm³", "Neighbours: Cr1 has 12 Cr at 2.51 Å [cuboctahedron]. Cr2 has 16 Cr (4 at 2.37 and 12 at 2.86 Å). Cr3 has 3 C at 2.07 Å and 10 Cr (1 at 2.37, 3 at 2.48 and 6 at 2.59 Å). Cr4 has 2 C at 2.09 Å (154° apart) and 12 Cr at 2.37 to 2.86 Å. C has 8 Cr (4 at 2.07 and 4 at 2.09 Å) [CCr₈ square antiprism].", "Formation energy: −0.137 eV per atom, from bcc Cr (space group Im-3m) and graphite (space group P6_3/mmc).", "Magnetism: no moments. No lower state came from starting with parallel or opposed spins.", "Band gap (PBEsol): none, so it is a metal. The density of states at the Fermi level, averaged over about 0.1 eV, is 0.66 per eV per atom."]}, "run_times": {"this_calculation": ["The learned potential PET-OMat, first guess at the structure, which DFT may not use (29 atoms): 7 s on 4 vCPUs (Intel Xeon).", "PBEsol single point, 19 runs (29 atoms): from 7 s (5×5×5 k-mesh, light settings) to 47 s (5×5×5 k-mesh, spin-polarised, light settings) on 4 vCPUs (AMD EPYC), summing to 6.8 min.", "PBEsol single point, 4 runs (spin-polarised, light settings): from 39 s (58 atoms, 64 k-points) to 2.2 min (29 atoms, 5×5×5 k-mesh) on 16 vCPUs (AMD EPYC), summing to 5.2 min.", "PBEsol relaxation, 3 runs (29 atoms, 5×5×5 k-mesh): from 15 s (spin-polarised, 7 steps) to 25 s (6 steps) on 16 vCPUs (AMD EPYC), summing to 56 s.", "PBEsol single point with band energies (29 atoms, 6×6×6 k-mesh, bands at 47 k-points): 11 s on 16 vCPUs (AMD EPYC).", "Together these used 2.1 vCPU-hours."]}}